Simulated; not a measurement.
{"formula": "Cu2ZnSnSe3S", "space_group": "P1", "property": "Seebeck coefficient against doping and temperature", "of": {"carriers": "electrons"}, "method": {"name": "Boltzmann equation at a constant relaxation time, on r²SCAN's bands with spin–orbit coupling", "program": "The DFT code and BoltzTraP2 26.3.1", "known_error": "In our tests on 18 doped crystals with gaps under 1 eV in r²SCAN, it missed 76 measured coefficients by 24 μV/K in the median, and nine in ten by under 100."}, "notes": ["BoltzTraP2 interpolated the bands from 682 k-points that symmetry leaves distinct, and misses further points near the edges by about 3 meV.", "The undoped values hang on the gap, and the coefficient above all on the assumption that electrons and holes have the same relaxation time. At 300 K they hold only for a perfect crystal, since a real one's defects can outnumber so few carriers.", "Each mass is that of one parabolic band with as many electrons and the same conductivity or Seebeck coefficient. Those are of the electrons alone, and count the undoped crystal's own among them.", "The values without an axis are for grains of all orientations side by side. In so low a symmetry the axes are the conductivity's principal ones, which are found anew at each doping and temperature.", "While one sign of carrier conducts, the coefficient depends on how the relaxation time changes with energy, and not on its length. The second set of values has scattering in proportion to the density of states, which in doped crystals missed measurements by more, nearly always falling short, and sometimes had the wrong sign.", "Doping only moves the Fermi level in the static crystal's bands, which is crude at 10²¹ per cm³. Phonon drag and polarons are left out, and whether the crystal can be so doped or so heated isn't calculated.", "The remaining notes are on the crystal's structure and ground state.", "r²SCAN puts Cu's and Ag's filled d levels too high, so such a compound's gap is typically 0.6 to 1.1 eV too narrow, and can close."], "caution": "Some of these results are doubtful; see the notes after them.", "structure": {"cell": {"a": 5.625, "b": 5.627, "c": 6.872, "alpha": 114.05, "beta": 113.9, "gamma": 90.16}, "sites": [["Cu", "1a", 0, 0, 0], ["Cu", "1a", 0.2953, 0.7635, 0.5282], ["Zn", "1a", 0.5277, 0.4827, 0.0084], ["Sn", "1a", 0.7702, 0.2402, 0.5157], ["Se", "1a", 0.1623, 0.6411, 0.7755], ["Se", "1a", 0.3739, 0.373, 0.2542], ["Se", "1a", 0.9134, 0.8537, 0.2547], ["S", "1a", 0.6448, 0.1129, 0.7714]], "relaxed_in": "r²SCAN", "starting_structure": "a calculated one from the Materials Project"}, "values": {"net_doping_per_cm3": [1e+18, 1e+19, 1e+20, 1e+21], "seebeck_coefficient_microvolt_per_K": {"300 K": [-156, -58, -60, null], "600 K": [-135, -126, -106, null], "900 K": [-94, -139, -147, null]}, "seebeck_coefficient_with_scattering_by_density_of_states_microvolt_per_K": {"300 K": [-92, -5, 47, null], "600 K": [-107, -29, 54, null], "900 K": [-77, -53, 33, null]}, "seebeck_coefficient_by_axis_microvolt_per_K": {"best conducting": {"300 K": [-155, -58, -64, null], "600 K": [-136, -127, -116, null], "900 K": [-101, -149, -164, null]}, "second": {"300 K": [-156, -58, -62, null], "600 K": [-132, -128, -110, null], "900 K": [-101, -147, -153, null]}, "third": {"300 K": [-157, -58, -52, null], "600 K": [-139, -124, -88, null], "900 K": [-79, -118, -117, null]}}, "conductivity_over_relaxation_time_1e18_per_ohm_m_s": {"300 K": [0.34, 2.1, 9.4, null], "600 K": [0.64, 1.8, 8.7, null], "900 K": [1.7, 2.1, 7.7, null]}, "conductivity_over_relaxation_time_by_axis_1e18_per_ohm_m_s": {"best conducting": {"300 K": [0.36, 2.2, 10, null], "600 K": [0.67, 1.9, 9.5, null], "900 K": [1.7, 2.2, 8.6, null]}, "second": {"300 K": [0.34, 2.1, 9.9, null], "600 K": [0.65, 1.9, 9.2, null], "900 K": [1.7, 2.2, 8.2, null]}, "third": {"300 K": [0.31, 2.0, 8.1, null], "600 K": [0.6, 1.7, 7.3, null], "900 K": [1.5, 1.9, 6.2, null]}}, "undoped_seebeck_coefficient_microvolt_per_K": {"300 K": -241, "600 K": -116, "900 K": -87}, "undoped_seebeck_coefficient_with_scattering_by_density_of_states_microvolt_per_K": {"300 K": -264, "600 K": -121, "900 K": -80}, "undoped_seebeck_coefficient_by_axis_microvolt_per_K": {"best conducting": {"300 K": -226, "600 K": -116, "900 K": -93}, "second": {"300 K": -240, "600 K": -110, "900 K": -93}, "third": {"300 K": -259, "600 K": -124, "900 K": -73}}, "undoped_conductivity_over_relaxation_time_1e18_per_ohm_m_s": {"300 K": 0.04, "600 K": 0.55, "900 K": 1.6}, "undoped_conductivity_over_relaxation_time_by_axis_1e18_per_ohm_m_s": {"best conducting": {"300 K": 0.043, "600 K": 0.58, "900 K": 1.7}, "second": {"300 K": 0.041, "600 K": 0.57, "900 K": 1.7}, "third": {"300 K": 0.037, "600 K": 0.51, "900 K": 1.5}}, "undoped_carriers_of_each_sign_per_cm3": {"300 K": 9.8e+16, "600 K": 2e+18, "900 K": 9.7e+18}, "fermi_level_above_the_conduction_band_bottom_eV": {"300 K": [0.04, 0.18, 0.4, null], "600 K": [0.04, 0.15, 0.37, null], "900 K": [0.08, 0.12, 0.32, null]}, "conductivity_mass_in_electron_masses": {"300 K": [0.084, 0.13, 0.3, null], "600 K": [0.12, 0.16, 0.32, null], "900 K": [0.21, 0.22, 0.37, null]}, "seebeck_mass_in_electron_masses": {"300 K": [0.065, 0.091, 0.44, null], "600 K": [0.088, 0.12, 0.41, null], "900 K": [0.17, 0.2, 0.44, null]}, "highest_power_factor_over_relaxation_time_1e10_W_per_m_K2_s": {"300 K": 4.1, "600 K": 13, "900 K": 24}, "doping_at_that_power_factor_per_cm3": {"300 K": 2e+20, "600 K": 3e+20, "900 K": 4e+20}, "seebeck_coefficient_at_that_power_factor_microvolt_per_K": {"300 K": -52, "600 K": -83, "900 K": -107}, "with_a_coefficient_of_at_least_100_microvolt_per_K": {"highest_power_factor_over_relaxation_time_1e10_W_per_m_K2_s": {"300 K": 0.84, "600 K": 12}, "doping_at_that_power_factor_per_cm3": {"300 K": 1e+18, "600 K": 2e+20}, "seebeck_coefficient_at_that_power_factor_microvolt_per_K": {"300 K": -133, "600 K": -100}}, "gap_of_these_bands_eV": 0.17}, "ground_state": {"method": "r²SCAN", "program": "dft", "energy_above_hull_meV_per_atom": 16, "magnetic_order": "none"}, "notes_on_the_results": {"notes": ["The undoped crystal's own electrons and holes change the coefficient by 10 μV/K or more up to 10¹⁸ per cm³ at 600 K and up to 10¹⁹ at 900 K, and the second set's often at heavier doping and lower temperature too. Those values hang on the gap, and on giving electrons and holes the same relaxation time. r²SCAN usually makes a gap too narrow. HSE06 gives these bands a gap of 0.86 eV.", "The bands have a gap of 0.17 eV, against a gap of 0.19 eV without spin–orbit coupling.", "Within 0.3 eV of their bottom, the conduction bands have minima at Γ (one valley).", "A null Seebeck coefficient at one doping is where the Fermi level would lie over 0.5 eV beyond the gap, which wasn't calculated.", "The highest power factor is sought among the dopings of 10¹⁷ to 10²¹ per cm³ that give the coefficient the carriers' own sign, and leave the Fermi level within 0.5 eV of the gap. At 600 and 900 K it is still rising at one of those limits. At 300 and 600 K its coefficient is under 100 μV/K in size, so the carriers' own conduction of heat would leave a poor thermoelectric."]}, "run_times": {"this_property": ["r²SCAN+SOC single point with band energies, 3 runs (8 atoms, 120 k-points): from 72 s (bands at 148 k-points) to 97 s (bands at 266 k-points) on 16 vCPUs (AMD EPYC), summing to 4.4 min.", "BoltzTraP2, band interpolation and Boltzmann transport (8 atoms, 10 bands, 682 irreducible k-points): 10 s on 4 vCPUs (AMD EPYC).", "BoltzTraP2, band interpolation and search for valleys (8 atoms, 10 bands, 682 irreducible k-points): 8 s on 4 vCPUs (AMD EPYC).", "Together these used 72 vCPU-minutes."]}}